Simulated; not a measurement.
{"formula": "K2TiSb2Se6", "space_group": "C2/m", "property": "spin–orbit splittings at the band edges", "method": {"name": "r²SCAN with spin–orbit coupling", "program": "dft", "known_error": "In our tests on 11 semiconductors with no atom heavier than tellurium, r²SCAN's split-off energies were typically 5% under the measured ones (in Carrier and Wei, arXiv:cond-mat/0403409), while its gaps are usually too narrow, and its spin splittings have had only one test against measurement (Sakano et al., arXiv:1205.3005)."}, "notes": ["The bands, and so the gap, were made self-consistent with spin–orbit coupling, with no atom moved.", "The crystal has an inversion, which with time reversal keeps every level twofold, so no band's spins are split.", "Coordinates of k are in the reciprocal axes of the conventional cell.", "The remaining notes are on the crystal's structure and ground state.", "Without spin–orbit coupling, a narrow gap in r²SCAN+rVV10 of a compound of Sb, Te, Hg or Tl can be too wide as well as too narrow."], "structure": {"cell": {"a": 6.958, "b": 11.932, "c": 8.023, "beta": 108.03}, "sites": [["K", "4g", 0, 0.1742, 0], ["Ti", "2c", 0, 0, 0.5], ["Sb", "4h", 0, 0.3311, 0.5], ["Se", "4i", 0.2349, 0, 0.3053], ["Se", "8j", 0.2256, 0.1526, 0.6979]], "relaxed_in": "r²SCAN+rVV10", "starting_structure": "a calculated one from the Alexandria database"}, "values": {"r²SCAN_gap_without_the_coupling_eV": 0.6, "r²SCAN_gap_with_the_coupling_eV": 0.56, "valence_top_at": "zone-boundary point k = (0.5, 0.5, 0)", "conduction_bottom_at": "zone-boundary point k = (0, 1, 0.5)", "valence_spin_splitting_meV": 0, "valence_spin_splitting_coefficient_α_eV_Å": 0, "conduction_spin_splitting_meV": 0, "conduction_spin_splitting_coefficient_α_eV_Å": 0}, "ground_state": {"method": "r²SCAN+rVV10", "program": "dft", "energy_above_hull_meV_per_atom": 15, "magnetic_order": "none"}, "notes_on_the_results": {"notes": ["Without the coupling, neither edge is a threefold level that lies clear of the other bands, so no split-off energy is given."]}, "run_times": {"this_property": ["r²SCAN single point, 2 runs (11 atoms): 10 s (30 k-points) and 11 s (135 k-points) on 4 vCPUs.", "r²SCAN single point with band energies, 2 runs (11 atoms, 84 k-points): 18 s (bands at 137 k-points) and 30 s (bands at 60 k-points) on 16 vCPUs (Intel Xeon).", "r²SCAN+SOC single point with band energies (11 atoms, 48 k-points, with a search for the band edges over many further k-points): 28 s on 16 vCPUs (Intel Xeon).", "Together these used 22 vCPU-minutes."]}}